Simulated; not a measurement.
{"formula": "Hg2(AsO4)F", "space_group": "C2/c", "property": "point defect", "of": {"defect": "Gd on Hg's site", "site": ["Hg", "8f", 0.0527, 0.2473, 0.4868]}, "method": {"name": "r²SCAN supercell at one k-point, searched from several starting structures in PBEsol, relaxed in VASP, given its energies by single points in our DFT code, corrected for its size, and set against HSE06's band edges, with the 4f electrons of Gd held in the core, as many as Gd³⁺ has, but only in VASP", "program": "VASP 6.6.1 for the supercells' structures, with our DFT code for their energies, our DFT code for the band edges and the permittivity, and pydefect 0.10.1 for the correction", "known_error": "This sort of defect wasn't checked systematically, but donors' levels deeper than 0.1 eV were 0.4 eV from measured ones on average, and anion vacancies' 0.6 eV; any level at which the 4f shell of Gd gains or loses an electron is missing, and so is any charge that needs one; formation energies were 0.5 eV off for Schottky and Frenkel pairs, nearly all in halides, and a like calculation of neutral oxygen vacancies was 0.8 eV off. All those tests but the oxygen vacancies' had VASP's energies for the supercells, and not our DFT code's. The cells weren't relaxed again in our DFT code, which would usually change the energies only slightly."}, "notes": ["Charges from +1 to −1 were calculated, in a supercell of 96 atoms whose images lie 11.8 Å apart. There, at one mean-value k-point, away from Γ, VASP relaxed twelve defect structures with PBEsol, and then, with r²SCAN, the best at each charge that the defect held. A relaxation stops, often at its first step in the second functional, once it is predicted to gain under 4 meV more in the first or 8 meV in the second, and that gain is counted. One that runs out of steps may have up to 50 meV left. The size correction (after Kumagai and Oba) uses a static permittivity of 10.7 to 15.9 by axis. Of two sites it is on the one that is lowest at a charge of +1, by 0.08 eV in PBEsol. Its other charges were started only there, and on another site its levels may differ.", "Only the nearest neighbours are listed, so longer bonds may be left out.", "The remaining notes are on the crystal's structure and ground state.", "The gap in r²SCAN is typically 20 to 30% too narrow, by our tests."], "values": {"host_band_gap_eV": 2.21, "stable_charges": [1, 0], "further_charges_may_be_stable": true, "transition_levels": [{"charges": "+1/0", "above_valence_band_eV": 2.18, "below_conduction_band_eV": 0.03, "kind": "shallow donor"}], "formation_energy_with_fermi_level_at_valence_band_top_eV": {"+1": -0.6, "0": 1.58}, "formation_energy_with_fermi_level_in_mid_gap_eV": 0.5, "growth_for_these_energies": {"chemical_potentials_from_elements_at_0_K_eV": {"Gd": -10.82, "Hg": -0.44}, "in_equilibrium_with": ["solid Hg₃(AsO₄)₂ from the Materials Project", "solid GdF₃ (structure by analogy)", "solid HgF from the Materials Project", "solid HgAs₂O₆ from the Materials Project"]}}, "structure": {"cell": {"a": 14.915, "b": 6.748, "c": 11.815, "beta": 124.04}, "sites": [["Hg", "8f", 0.0527, 0.2473, 0.4868], ["Hg", "8f", 0.1518, 0.3871, 0.8414], ["As", "8f", 0.1777, 0.1076, 0.3053], ["O", "8f", 0.0852, 0.0593, 0.1381], ["O", "8f", 0.1358, 0.2995, 0.3575], ["O", "8f", 0.1878, 0.0847, 0.904], ["O", "8f", 0.2034, 0.3414, 0.6752], ["F", "8f", 0.0124, 0.4147, 0.8913]], "relaxed_in": "r²SCAN", "starting_structure": "a guess, made by putting other elements into another crystal's structure, and relaxing or resizing it with learned potentials"}, "ground_state": {"method": "r²SCAN", "program": "our DFT code", "energy_above_hull_meV_per_atom": 0, "magnetic_order": "none"}, "notes_on_the_results": {"notes": ["Aligned by the mean electrostatic potential, HSE06's valence-band top lies 0.70 eV below r²SCAN's, and its conduction-band bottom 0.39 eV above r²SCAN's, whose gap is 1.11 eV with the supercell's settings. These values leave out spin–orbit coupling, which narrows the ground state's gap by 0.05 eV. Unless it is said below, a deep level stays put while those edges move, so its depth changes by that edge's shift.", "The formation energies and levels are from single points in our DFT code with r²SCAN, at the same k-point, on the structures that VASP relaxed: the perfect cell's and the defect's at a charge of +1. The elements' energies are our DFT code's too, as the chemical potentials are. The structures, the spins, the orbitals that decide which states count and the band masses are VASP's. So are r²SCAN's own gap and band edges above. In our DFT code, Gd's seven 4f electrons are in the valence, with their spins parallel to any others.", "The level (+1/0) is shallow: no deeper state of its electron was found by a search that began in PBEsol, and a hydrogen-like model with a calculated band mass of 0.33 free-electron masses binds it by roughly 0.03 eV.", "At a charge of +1, it has 2 F at 2.17 to 2.21 Å and 4 O at 2.28 to 2.44 Å, where Hg had 4 O at 2.15 to 2.60 Å and 2 F at 2.42 to 2.46 Å.", "By these energies the crystal can't form from F₂ and O₂ at 1000 K and 1 bar (−1.09 eV for F and −1.10 eV for O), so the growth that needs the least of those gases is taken, whether or not it is the best.", "In VASP the 4f electrons of Gd are held in the core, so any band edge, level or trapping that they would bring is left out. At a charge of −1 the extra electrons spread widely from each of the search's usual starting structures that settled in PBEsol, whose conduction band lies too low. So four distorted starting structures were relaxed again at a k-point where that band lies 0.75 eV higher. None gave a settled structure with those electrons localised in the gap. A DX centre isn't ruled out.", "With the Fermi level less than 0.60 eV above the valence-band top its energy is below zero, so it would form until it had pushed the Fermi level back."]}, "run_times": {"this_property": ["Our DFT code, r²SCAN single point (32 atoms, 24 k-points): 27 s on 4 vCPUs (Intel Xeon).", "Our DFT code, r²SCAN single point (32 atoms, 72 k-points): 18 s on 16 vCPUs (Intel Xeon).", "Our DFT code, HSE06 single point with band energies (32 atoms, 45 k-points, bands at 1 k-point): 8.7 min on 32 vCPUs (Intel Xeon).", "Our DFT code, r²SCAN single point with band energies (32 atoms, 45 k-points, bands at 4 k-points): 13 s on 16 vCPUs (AMD EPYC).", "Our DFT code, r²SCAN DFPT Γ-point phonons, permittivity and Born charges with their ground state (32 atoms, 60 k-points, further k-points of its own for the field's response): 14 min on 16 vCPUs (Intel Xeon).", "pydefect, finite-size charge corrections, 10 runs: 2 to 3 s each on 4 vCPUs, summing to 22 s.", "Our DFT code, r²SCAN single point, 2 runs (96 atoms, 1 k-point): 22 s and 5.7 min (spin-polarised, charged cell) on 4 vCPUs.", "Its runs, timed or not, include those on the perfect crystal, and any on an element, but not those behind its hull of competing phases."]}}